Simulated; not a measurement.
{"formula": "CsBe2(BO3)F2", "space_group": "R32", "property": "large polarons", "method": {"name": "r²SCAN, by Fröhlich's model and Feynman's solution of it, from the band masses, the Born charges and the vibrations at Γ", "program": "dft", "known_error": "In our tests on six simple semiconductors and halides, the electrons' coupling lay within 20% of the value that follows from measurements in five (listed by Devreese, arXiv:cond-mat/0004497) and was half of it in CuCl (whose measured phonon we took from memory), and holes, edges of d or f bands and compounds of Pb, Bi or Po weren't tested."}, "notes": ["Masses are in electron masses, at the polar phonons' energy from each band edge, and α is the Fröhlich coupling. The model leaves out short-range forces, which can trap a carrier whatever its α.", "Here k is in the reciprocal vectors of the cell that is given.", "The remaining notes are on the crystal's structure and ground state.", "The gap in r²SCAN is typically 20 to 30% too narrow, by our tests."], "structure": {"cell": {"a": 4.459, "c": 21.36}, "sites": [["Cs", "3a", 0, 0, 0], ["Be", "6c", 0, 0, 0.1925], ["B", "3b", 0, 0, 0.5], ["O", "9e", 0.3079, 0, 0.5], ["F", "6c", 0, 0, 0.2642]], "relaxed_in": "r²SCAN", "starting_structure": "a measured one from the Crystallography Open Database"}, "values": {"electron_frohlich_coupling": 3.3, "electron_polaron_binding_meV": 173, "electron_polaron_mass_m_e": 1.1, "hole_frohlich_coupling": 9.64, "hole_polaron_binding_meV": null, "hole_polaron_mass_m_e": null, "mean_longitudinal_polar_phonon_meV": 50}, "ground_state": {"method": "r²SCAN", "program": "dft", "energy_above_hull_meV_per_atom": 0, "magnetic_order": "none"}, "notes_on_the_results": {"notes": ["ε∞ is 2.24 and ε₀ is 4.93, and 1/ε∞ − 1/ε₀, as a mean over directions, is 0.244. The longitudinal polar modes that screen most lie between 12 and 169 meV. One mean stands for them only roughly.", "Electrons, at Γ: the conductivity mass is 0.52, and α uses ⟨√m⟩² = 0.51. Summed over the polar modes, α is 3.30, and with a mean phonon of 50 meV the length √(ħ/2mω) is 12.2 Å. The polaron is bound by 173 meV, and its mass is 1.1.", "Holes, at a point near k = (0, 0, 1.17): the conductivity mass is 3.6, and α uses ⟨√m⟩² = 3.9, over 2 bands. Summed over the polar modes, α is 9.64, and with a mean phonon of 46 meV the length √(ħ/2mω) is 4.6 Å. The polaron is bound by 591 meV, and its mass is 610. With the band's anisotropy, the coupling adds to the polaron's mass, to first order, as α = 12.50 would in a round band. The bands' mixing, which is left out, would make the polaron heavier. By direction and band, the masses run from about 1.6 to 51 or more, so one mass stands for them only roughly. The polaron's binding and mass count as no value, since so strongly coupled a carrier may well trap itself and hop, which a large polaron's model doesn't describe. At Γ the valence bands are within 0.03 eV of this edge, which a parabola with that conductivity mass wouldn't be, so the holes' values are rough.", "Each band within 0.12 eV of an edge is calculated out to 0.4 Å⁻¹ from it, and interpolated smoothly between the calculated directions. The conductivity mass is from the carriers' mean squared speed in those bands, by Boltzmann's weights. Their kT is set to two fifths of the phonons' energy, so that a parabolic band's current would be carried at that energy.", "For the coupling and the range of masses, a band is taken as a parabola in each direction, which understates α and the polaron's mass where it flattens further out. Where it doesn't reach the phonons' energy, the parabola is fitted where it comes nearest to that, and is rough. In the coupling, a split-off band counts by its Boltzmann factor at 300 K, or is left out if it's over 0.04 eV away and flat in some direction. A polaron's mass is the conductivity mass times the factor that Feynman's whole solution gives for the ellipsoid that best fits its band."]}, "run_times": {"this_property": ["r²SCAN DFPT Γ-point phonons, permittivity and Born charges with their ground state (9 atoms, 108 k-points, further k-points of its own for the field's response): 13 s on 16 vCPUs (AMD EPYC).", "r²SCAN single point with band energies, 2 runs (9 atoms, 108 k-points): 10 s (bands at 56 k-points) and 11 s (bands at 70 k-points) on 4 vCPUs (AMD EPYC).", "Together these used 4.9 vCPU-minutes."]}}